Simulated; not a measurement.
{"formula": "NbOBr2", "space_group": "C2", "property": "Bader charges", "method": {"name": "r²SCAN+rVV10, with Bader's analysis of the density", "program": "our DFT code", "known_error": "In our tests on over 100 crystals, our DFT code's and VASP's mean charges of an element differed by 0.01 e in the median, and by about 0.3 e at most, in perchlorates, where our DFT code's match a calculation with all the electrons."}, "notes": ["Sites are numbered by element in the order of the structure's list, and are given only where an element's atoms differ by 0.05 e or more.", "A Bader charge is not an oxidation state: in a salt it's usually smaller, and in an alloy it also counts how the atoms share the space.", "Our own script averages the atoms' charges, and gives any maximum of the density on a bond between two like atoms of a non-metal or metalloid to those atoms."], "caution": "The crystal's structure or ground state is in some doubt; see the notes after the results.", "structure": {"cell": {"a": 13.946, "b": 3.874, "c": 7.015, "beta": 105.41}, "sites": [["Nb", "4c", 0.0004, 0, 0.2858], ["O", "4c", 0.001, 0.5308, 0.2789], ["Br", "4c", 0.1323, 0.0418, 0.0688], ["Br", "4c", 0.1557, 0.0362, 0.584]], "relaxed_in": "r²SCAN+rVV10", "starting_structure": "a calculated one from the Materials Project"}, "values": {"mean_charges_e": {"Nb": 2.14, "O": -1.12, "Br": -0.51}, "charges_of_unlike_sites_e": {"Br1": -0.54, "Br2": -0.48}, "mean_basin_volumes_Å3": {"Nb": 12.1, "O": 14.5, "Br": 32.4}}, "ground_state": {"method": "r²SCAN+rVV10", "program": "our DFT code", "energy_above_hull_meV_per_atom": 0, "magnetic_order": "none"}, "notes_on_the_results": {"notes": ["The remaining notes are on the crystal's structure and ground state.", "At its size, the gap in r²SCAN+rVV10 is typically 20 to 40% too narrow, by our tests, and can be under half the real one."]}, "run_times": {"this_property": ["Our DFT code, r²SCAN+rVV10 single point with Bader charges (8 atoms, 240 k-points): 33 s on 4 vCPUs (AMD EPYC)."]}}